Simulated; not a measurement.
{"fragment": "Hf(HBr)(NH2)Br3", "formula": "HfH3NBr4", "face": "HfN(100)", "about": "Part of a network of reactions for the thermal atomic layer deposition of HfN on itself. The slab was cut from the crystal at rev-vdW-DF2's lattice (a = 4.529 Å), and is 6.9 Å thick, with its lowest 50% of atoms held and Hf and N outermost. In rev-vdW-DF2 it had the lowest surface energy of 6 endings with the film's own formula, of 6 low-index faces that aren't polar, each in its smallest cell. In rev-vdW-DF2's tests of this slab with Cl, CO and an adatom, a finer k-mesh than the energies' moved an energy of adsorption by up to 0.02 eV (1.1%), a wider cell (where the site was the same) by 0.01 eV (0.6%), and more held layers by 0.07 eV (3.0%), where the percentages are of those energies' mean size. Its low work function can bring the program's warning of density in the vacuum, but 7.5 Å more vacuum moved the energies of NH₃, NH₂ and Br by at most 0.001 eV (0.1% of their binding). Vibrations are taken on a rigid slab, so by the reduced mass the stretch of a bond to one of its N, other than H's, can be a quarter or more too low.", "method": "Plane-wave PAW DFT. rev-vdW-DF2 made the structures and vibrations, from starts that learned potentials proposed, and r²SCAN+rVV10, optB88-vdW and RPBE are single points on those structures. optB88-vdW is close kin to rev-vdW-DF2, so their agreement shows little, and RPBE has no dispersion, so it binds large fragments too weakly. A star marks what is adsorbed. Each fragment is alone in its cell on a clean face, where a film that grows is crowded and rough. Energies are electronic, with no zero-point energy unless they say so. The slab is Hf40N40, with its lowest 40 atoms held, in a cell of 1.03 nm² by 25 Å, with a dipole correction. Its k-mesh is 2×2 shifted for structures and 3×3 for energies, which are extrapolated from a Gaussian smearing of 0.2 eV. Each energy had a search for lower electronic states. rev-vdW-DF2's also tested for a magnet, and the other methods have spin only where it found one. Free molecules and solids were relaxed in rev-vdW-DF2 too, in cells and meshes of their own, and each method has one cutoff for them and the slab. Atoms count as bonded within 1.22 times the sum of their covalent radii plus 0.1 Å, and hollows of different stacking aren't told apart. Wavenumbers are with the slab held still, so by the reduced mass the stretch of a bond to one of its atoms is too low, by up to about half where that atom is much the lighter.", "search": "The learned potential PET-MAD relaxed 112 starts, which were made by docking it at random sites. It then tried 96 changes to the lowest. Another learned potential relaxed 144 more starts. DFT relaxed 2 of the proposed structures.", "known_errors": ["Against 9 binding energies of H, O and small molecules on Ru, Rh and Ir, derived from measurements, the mean absolute error was 0.33 eV (29% of the mean size) in rev-vdW-DF2, 0.49 (43%) in r²SCAN+rVV10, 0.33 (29%) in optB88-vdW and 0.29 (25%) in RPBE. In rev-vdW-DF2, all of them were too strong. RPBE's error is mostly that of NH₃ and two alkanes, which it binds too weakly or not at all. In rev-vdW-DF2, 7 differences between them of over 0.2 eV (0.61 on average) were 25% off, and 100% had the right sign. So rev-vdW-DF2 missed our pass mark (0.2 eV and 25%, with differences under 50% off and 85% right in sign). Trends between faces are barely tested. No measured case had a halogen, a precursor or a large ligand, or was on Mo or a compound.", "In all 26 whole reactions that were checked against tabulated enthalpies (of metal halides, carbonyls and RuO₄), all four methods put the way from the gaseous precursor to the film too far uphill, by a mean 1.6 to 1.9 eV a molecule (47% to 57% of the mean size). Their spread doesn't show this error, and how it's shared among the steps is unknown.", "A random 75 early fragments were searched again, about three times as hard and from another seed. In rev-vdW-DF2 that found a state over 0.1 eV lower (3% of a mean formation energy) in 6 of them, by at most 0.8 eV. The larger ones among them had had about 50 to 65 starts on PET-MAD, where later ones have 112."], "first_starts_that_became_something_else_on_PET-MAD": {"Hf(NH2)Br4* + H*": 46, "Hf(NH3)Br4*": 12, "Hf(NH2)Br3* + Br* + H*": 11, "Hf(NH2)Br3* + HBr*": 5, "others": 9}, "formation_energy_eV": {"reaction": "Hf(solid) + 4 HBr(g) + NH3(g) → Hf(HBr)(NH2)Br3* + 2 H2(g)", "rev-vdW-DF2": -9.61, "r²SCAN+rVV10": -10.62, "optB88-vdW": -10.09, "RPBE": -7.35, "range": "3.27 eV, 35% of their mean size (1.01 eV without RPBE)", "signs": "agree"}, "in_rev-vdW-DF2": {"bonded": "Hf to 4 Hf and 1 N; Br to 1 Hf (×3); N to 1 Hf", "bonds_to_the_slab_Å": {"Hf1–N(s)": [2.15], "Hf1–Hf(s)": [3.17, 3.19, 3.19, 3.2], "Br4–Hf(s)": [2.76], "Br5–Hf(s)": [2.77], "Br6–Hf(s)": [2.77], "N7–Hf(s)": [2.26]}, "own_bonds_Å": {"Hf1–Br2": 3.06, "Br2–H3": 1.44, "Hf1–Br4": 2.68, "Hf1–Br5": 2.7, "Hf1–Br6": 2.68, "Hf1–N7": 2.2, "N7–H8": 1.03, "N7–H9": 1.03}, "bader_charge_e": -0.85, "bader_charges_e": {"Hf1": 1.8, "Br2": -0.13, "H3": 0.14, "Br4": -0.67, "Br5": -0.69, "Br6": -0.68, "N7": -1.32, "H8": 0.34, "H9": 0.34}, "work_function_eV": {"clean": 2.87, "with_it": 2.94}, "d_band_centre_of_the_bonded_atoms_when_clean_eV": 1.44, "largest_move_of_a_slab_atom_Å": 0.16, "wavenumbers_cm-1": "35 35 45 54 57 67 76 87 118 120 124 142 158 163 169 182 185 318 371 462 516 658 674 1483 2404 3330 3405", "structure_Å": "Hf1 0.00 0.00 2.20; Br2 -0.17 0.17 5.25; H3 -0.75 -1.13 5.44; Br4 1.10 2.38 2.72; Br5 2.37 -1.19 2.73; Br6 -1.24 -2.31 2.73; N7 -1.97 0.98 2.27; H8 -2.72 0.43 2.71; H9 -1.98 1.91 2.71; Hf(s) 1.03 2.05 -0.02; Hf(s) 2.05 -1.03 -0.01; Hf(s) -2.05 1.02 0.01; Hf(s) -1.03 -2.06 -0.03; N(s) -0.01 0.00 0.04"}, "run_times": ["a search for a fragment's poses with the learned potential PET-MAD (89 atoms): 674 s on 16 vCPUs (AMD EPYC).", "relaxations with a learned potential, and not DFT (89 atoms): 32 s on one shared H100.", "rev-vdW-DF2 relaxation of a slab, 3 runs (80 to 89 atoms): 41 to 532 s each on 16 vCPUs (AMD EPYC, Intel Xeon).", "rev-vdW-DF2 single point on a slab, with a search for lower electronic states, 3 runs (80 to 89 atoms): 50 to 1,195 s each on 16 vCPUs (AMD EPYC, Intel Xeon).", "r²SCAN+rVV10 single point on a slab, with a search for lower electronic states, 2 runs (80 to 89 atoms): 185 to 414 s each on 16 vCPUs (AMD EPYC).", "optB88-vdW single point on a slab, with a search for lower electronic states, 2 runs (80 to 89 atoms): 68 to 180 s each on 16 vCPUs (AMD EPYC, Intel Xeon).", "RPBE single point on a slab, with a search for lower electronic states, 2 runs (80 to 89 atoms): 60 to 74 s each on 16 vCPUs (AMD EPYC).", "rev-vdW-DF2 force constants of an adsorbate by finite differences in the DFT code, 2 runs (89 atoms): 491 to 587 s each on 16 vCPUs (AMD EPYC)."]}